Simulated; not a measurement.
{"material": "TaNiAs", "space_group": "Pnma (62)", "method": "Plane-wave PAW DFT in our DFT code, on a perfect, fully ordered crystal, which may really be disordered, or stable only at another pressure or temperature. The main method, r²SCAN, relaxed it at 0 K within its space group, and searched its primitive cell for a lower electronic or magnetic state. Its Fermi surface is in r²SCAN, PBEsol, LAK (the meta-GGA of Lebeda, Aschebrock and Kümmel), HSE06 and r²SCAN with spin–orbit coupling, all from that structure and any moments, with no further search. Spin–orbit coupling is left out unless it's named. The interpolated bands were cut into sheets at a row of energies, for a thermal mean at 295 K, and Chambers's formula was summed over the electrons' semiclassical orbits on them, without magnetic breakdown. Except in any section on phonons, the scattering isn't calculated. Every state is assumed to have either the same mean free path λ or the same relaxation time, whose size then cancels from the weak-field Hall coefficient. In r²SCAN, PBEsol and HSE06 the sheets are the program's coarser ones, since the run with the usual ones failed. The Hall tensors for assumed scattering in r²SCAN, PBEsol and HSE06, at 295 K, and any bands' parts of them, come instead from further runs, in which our own code summed the weak-field limit of Chambers's formula over the sheets' triangles, with no orbits. Those sheets were cut at the usual accuracy, though in PBEsol and HSE06 without the program's optional refinement.", "definitions": "The Hall tensor R is that of E = (R B) × J, and is negative for electrons. Its mean is a third of its trace. The Hall density is 1/|eR|, from that mean, and counts the carriers only for a single round pocket. ρλ is the resistivity times an equal path, and its mean is that of the mean conductivity. The Hall mobility is the size of the mean R over the mean resistivity, so in an anisotropic metal it mixes directions. It's left out where the anisotropy is extreme, or puts it above the mobility for every choice of axes. The ballistic conductance is per area of the named plane. x lies along a, y in the plane of a and b, and z at right angles to both.", "tests": "Our tests, as shares of a Hall tensor's largest component (or of 0.5e-10 m³/C, if that is more), for assumed scattering: in the main method, finer meshes and sheets moved about 4,000 metals' tensors at 0 K by a median 0.3%, about one in 100 by over 10%, and the worst by 56%. Our own sum over the triangles stands in for the orbits where the usual sheets failed, where ρλ differs over tenfold between directions, or where the tensors at 0 and 295 K lie very far apart. In PBEsol, VASP with BoltzTraP2 repeated 131 cells of up to 8 atoms within a median 2.5% for equal paths and 5% for equal times, though a tenth were over about 20% off, and the worst 73%. The finer settings moved the mean transverse magnetoresistance at 100 T nm by a median 0.3% of itself and up to 20%, where it's over 0.001%. HSE06's k-mesh is twice as coarse as the others', and neither it nor the phonons' meshes were tested.", "lab_check": "Our Hall coefficients missed their lab check, which was fixed beforehand for equal paths. In 15 nonmagnetic compounds at room temperature, two of them silicides and none an aluminide, the main method's differed from the measured ones by a median 59%, with one sign wrong, and 5 of 14 elements' signs were wrong too. For equal times the compounds' differed by 57%, with no sign wrong. With the phonons' own scattering they differed by 39%, with no sign wrong, in the 14 that gave a value. Most of the measurements are of films or were read off figures, and three doubtful ones were left out. Other studies of three of our worst misses, which we looked for only afterwards, differ from those used by up to tenfold and lie nearer to ours, so these figures may overstate our errors up to twofold.", "series": ["Crystals in Pnma with 4 As, 4 Ni and 4 X in the primitive cell: Hall coefficients", "Crystals in Pnma with 4 Ni, 4 Ta and 4 X in the primitive cell: Hall coefficients"], "doubts": ["Some of these results are doubtful; see the notes after them."], "with_the_phonons'_scattering": "Its phonons weren't calculated, so its stability is unchecked too.", "Hall_coefficient_at_295_K_for_assumed_scattering_1e-10_m3_C": {"r²SCAN": {"equal_mean_free_paths": {"field along a": 16.5, "field along b": 51.8, "field along c": 2.06, "mean": 23.4}, "equal_relaxation_times": {"field along a": 12.4, "field along b": 50.2, "field along c": -2.34, "mean": 20.1}}, "PBEsol": {"equal_mean_free_paths": {"field along a": 18.6, "field along b": 46.5, "field along c": 1.39, "mean": 22.1}, "equal_relaxation_times": {"field along a": 16.2, "field along b": 45.9, "field along c": -0.734, "mean": 20.5}}, "LAK": {"equal_mean_free_paths": {"field along a": 15.7, "field along b": 54.2, "field along c": 4.96, "mean": 24.9}, "equal_relaxation_times": {"field along a": 10.7, "field along b": 52.4, "field along c": -0.418, "mean": 20.9}}, "HSE06": {"equal_mean_free_paths": {"field along a": 31.1, "field along b": 64.5, "field along c": 0.269, "mean": 31.9}, "equal_relaxation_times": {"field along a": 22.3, "field along b": 61.1, "field along c": -7.38, "mean": 25.3}}, "r²SCAN with spin–orbit coupling": {"equal_mean_free_paths": {"field along a": 52.3, "field along b": 88.2, "field along c": -12.8, "mean": 42.5}, "equal_relaxation_times": {"field along a": 6.86, "field along b": 47.0, "field along c": -71.7, "mean": -5.95}}}, "its_mean_for_equal_paths": {"sign": "All 5 methods with a value have it positive, though they share that assumption.", "range_across_methods_1e-10_m3_C": 20.4, "as_percent_of_their_mean_size": 70.0, "equal_times_give_the_opposite_sign_in": ["r²SCAN with spin–orbit coupling"]}, "from_that_mean": {"r²SCAN": {"sign": "as of holes", "Hall_density_1e22_per_cm3": 0.266, "Hall_density_per_atom": 0.0374, "Hall_mobility_for_each_nm_of_path_cm2_V_s": 4.79}, "PBEsol": {"sign": "as of holes", "Hall_density_1e22_per_cm3": 0.282, "Hall_density_per_atom": 0.0395, "Hall_mobility_for_each_nm_of_path_cm2_V_s": 4.63}, "LAK": {"sign": "as of holes", "Hall_density_1e22_per_cm3": 0.25, "Hall_density_per_atom": 0.0351, "Hall_mobility_for_each_nm_of_path_cm2_V_s": 5.09}, "HSE06": {"sign": "as of holes", "Hall_density_1e22_per_cm3": 0.195, "Hall_density_per_atom": 0.0274, "Hall_mobility_for_each_nm_of_path_cm2_V_s": 5.93}}, "by_band_in_r²SCAN_for_equal_paths": {"about": "The bands near the Fermi level, upwards in energy, but for those with next to no part. Two that a screw axis sticks together on a face of the zone count as one.", "bands": [{"percent_of_the_conductivity": 56.5, "part_of_the_mean_Hall_coefficient_1e-10_m3_C": 66.7}, {"percent_of_the_conductivity": 43.5, "part_of_the_mean_Hall_coefficient_1e-10_m3_C": -43.3}]}, "magnetoresistance": {"about": "The rise of the resistivity in a field, in % and to no finer than 0.001, for equal paths. It depends only on the field times the path. A mean is over fields and currents along x, y and z. These values have no lab check.", "transverse_mean": {"r²SCAN": {"100 T nm": 8.2, "1000 T nm": 210.0}, "PBEsol": {"100 T nm": 8.1, "1000 T nm": 210.0}, "LAK": {"100 T nm": 8.2, "1000 T nm": 210.0}, "HSE06": {"100 T nm": 9.2, "1000 T nm": 230.0}, "r²SCAN with spin–orbit coupling": {"100 T nm": 8.0, "1000 T nm": 230.0}}, "longitudinal_mean": {"r²SCAN": {"100 T nm": 4.2, "1000 T nm": 50.0}, "PBEsol": {"100 T nm": 4.2, "1000 T nm": 51.0}, "LAK": {"100 T nm": 4.1, "1000 T nm": 50.0}, "HSE06": {"100 T nm": 4.6, "1000 T nm": 50.0}, "r²SCAN with spin–orbit coupling": {"100 T nm": 2.5, "1000 T nm": 29.0}}, "in_r²SCAN_at_100_T_nm": {"field along x": {"current along x": 2.9, "current along y": 7.7, "current along z": 11.0}, "field along y": {"current along x": 6.5, "current along y": 4.3, "current along z": 5.9}, "field along z": {"current along x": 9.5, "current along y": 8.8, "current along z": 5.3}}}, "Fermi_surface": {"r²SCAN": {"rho_lambda_1e-16_ohm_m2": {"along a": 45.0, "along b": 50.9, "along c": 51.5, "mean": 49.0}, "mean_speed_1e5_m_s": 5.04, "ballistic_conductance_1e15_S_m2": {"(001)": 0.149, "(100)": 0.156, "(010)": 0.149, "(110)": 0.153, "(101)": 0.158, "(011)": 0.149, "(111)": 0.152}}, "PBEsol": {"rho_lambda_1e-16_ohm_m2": {"along a": 44.3, "along b": 50.1, "along c": 49.5, "mean": 47.8}, "mean_speed_1e5_m_s": 4.7, "ballistic_conductance_1e15_S_m2": {"(001)": 0.154, "(100)": 0.158, "(010)": 0.152, "(110)": 0.156, "(101)": 0.162, "(011)": 0.152, "(111)": 0.155}}, "LAK": {"rho_lambda_1e-16_ohm_m2": {"along a": 44.9, "along b": 50.4, "along c": 52.2, "mean": 49.0}, "mean_speed_1e5_m_s": 5.21, "ballistic_conductance_1e15_S_m2": {"(001)": 0.148, "(100)": 0.156, "(010)": 0.15, "(110)": 0.153, "(101)": 0.157, "(011)": 0.149, "(111)": 0.153}}, "HSE06": {"rho_lambda_1e-16_ohm_m2": {"along a": 49.8, "along b": 55.2, "along c": 57.1, "mean": 53.8}, "mean_speed_1e5_m_s": 6.34, "ballistic_conductance_1e15_S_m2": {"(001)": 0.134, "(100)": 0.141, "(010)": 0.137, "(110)": 0.139, "(101)": 0.143, "(011)": 0.136, "(111)": 0.139}}, "r²SCAN with spin–orbit coupling": {"rho_lambda_1e-16_ohm_m2": {"along a": 73.6, "along b": 84.2, "along c": 88.9, "mean": 81.7}, "mean_speed_1e5_m_s": 4.03, "ballistic_conductance_1e15_S_m2": {"(001)": 0.0862, "(100)": 0.0948, "(010)": 0.0894, "(110)": 0.0916, "(101)": 0.0946, "(011)": 0.0894, "(111)": 0.0916}}}, "at_0_K": {"Hall_coefficient_1e-10_m3_C": {"r²SCAN": {"equal_mean_free_paths": {"field along a": 20.0, "field along b": 65.4, "field along c": 7.49, "mean": 31.0}, "equal_relaxation_times": {"field along a": 15.5, "field along b": 63.1, "field along c": 4.03, "mean": 27.6}}, "PBEsol": {"equal_mean_free_paths": {"field along a": 23.0, "field along b": 61.9, "field along c": 7.36, "mean": 30.7}, "equal_relaxation_times": {"field along a": 19.4, "field along b": 60.4, "field along c": 6.39, "mean": 28.7}}, "LAK": {"equal_mean_free_paths": {"field along a": 18.7, "field along b": 67.8, "field along c": 12.3, "mean": 33.0}, "equal_relaxation_times": {"field along a": 13.3, "field along b": 64.8, "field along c": 6.57, "mean": 28.2}}, "HSE06": {"equal_mean_free_paths": {"field along a": 34.1, "field along b": 80.8, "field along c": 6.76, "mean": 40.5}, "equal_relaxation_times": {"field along a": 24.3, "field along b": 78.5, "field along c": 0.845, "mean": 34.5}}, "r²SCAN with spin–orbit coupling": {"equal_mean_free_paths": {"field along a": 105.0, "field along b": 117.0, "field along c": -5.21, "mean": 72.0}, "equal_relaxation_times": {"field along a": 28.0, "field along b": 69.7, "field along c": -86.3, "mean": 3.79}}}, "largest_change_of_a_component_with_finer_meshes_and_sheets_in_r²SCAN": {"equal_mean_free_paths": {"1e-10_m3_C": 0.14, "percent_of_the_largest_component": 0.2}, "equal_relaxation_times": {"1e-10_m3_C": 0.14, "percent_of_the_largest_component": 0.2}}}, "copper_calculated_likewise": {"Hall_coefficient_at_295_K_1e-10_m3_C": {"with_the_phonons'_scattering": {"r²SCAN": -0.399, "PBEsol": -0.389, "RPBE": -0.477}, "equal_mean_free_paths": {"r²SCAN": -0.357, "PBEsol": -0.358, "LAK": -0.35, "HSE06": -0.375}, "equal_relaxation_times": {"r²SCAN": -0.452, "PBEsol": -0.453, "LAK": -0.444, "HSE06": -0.472}}, "transverse_magnetoresistance_at_100_T_nm_percent": {"r²SCAN": 0.027, "PBEsol": 0.027, "LAK": 0.027, "HSE06": 0.028}}, "structure_in_r²SCAN": {"conventional_cell": {"lengths_A": [6.302, 3.6641, 7.2901], "angles_deg": [90.0, 90.0, 90.0]}, "primitive_vectors_A": [[6.302, 0.0, 0.0], [0.0, 3.6641, 0.0], [0.0, 0.0, 7.2901]], "fractional_sites": [["Ta", 0.0152, 0.25, 0.1608], ["Ta", 0.4848, 0.75, 0.6608], ["Ta", 0.9848, 0.75, 0.8392], ["Ta", 0.5152, 0.25, 0.3392], ["Ni", 0.1651, 0.25, 0.5786], ["Ni", 0.3349, 0.75, 0.0786], ["Ni", 0.8349, 0.75, 0.4214], ["Ni", 0.6651, 0.25, 0.9214], ["As", 0.2937, 0.25, 0.8811], ["As", 0.2063, 0.75, 0.3811], ["As", 0.7063, 0.75, 0.1189], ["As", 0.7937, 0.25, 0.6189]]}, "notes_on_the_results": {"doubts": ["For a field along at least one axis, the Hall coefficient's sign depends on the scattering.", "In r²SCAN its bands' parts of the mean Hall coefficient for equal paths nearly cancel, so unequal scattering could change even its sign."]}, "run_times": ["r²SCAN relaxation of the crystal, with a search for lower electronic states, in our DFT code (12 atoms): 139 s on 32 vCPUs (AMD EPYC).", "r²SCAN Fermi sheets at 295 K, with their orbits in a magnetic field, in our DFT code, in which at least one calculation stopped for want of memory: 110 s on 16 vCPUs (AMD EPYC).", "r²SCAN Fermi sheets at 295 K, with their orbits in a magnetic field, in our DFT code (12 atoms): 60 s on 16 vCPUs (Intel Xeon).", "r²SCAN Fermi sheets at 0 K, with their orbits in a magnetic field, in our DFT code, 2 runs (12 atoms): 39 to 81 s each on 16 vCPUs (AMD EPYC).", "PBEsol Fermi sheets at 295 K, with their orbits in a magnetic field, in our DFT code, in which at least one calculation stopped for want of memory: 88 s on 16 vCPUs (AMD EPYC).", "PBEsol Fermi sheets at 295 K, with their orbits in a magnetic field, in our DFT code (12 atoms): 91 s on 16 vCPUs (Intel Xeon).", "PBEsol Fermi sheets at 0 K, with their orbits in a magnetic field, in our DFT code (12 atoms): 58 s on 16 vCPUs (AMD EPYC 9755).", "LAK Fermi sheets at 295 K, with their orbits in a magnetic field, in our DFT code (12 atoms): 339 s on 16 vCPUs (AMD EPYC).", "LAK Fermi sheets at 0 K, with their orbits in a magnetic field, in our DFT code (12 atoms): 72 s on 16 vCPUs (AMD EPYC 9755).", "HSE06 Fermi sheets at 295 K, with their orbits in a magnetic field, in our DFT code, in which at least one calculation stopped for want of memory: 391 s on 16 vCPUs (Intel Xeon).", "HSE06 Fermi sheets at 295 K, with their orbits in a magnetic field, in our DFT code (12 atoms): 68 s on 16 vCPUs (AMD EPYC).", "HSE06 Fermi sheets at 0 K, with their orbits in a magnetic field, in our DFT code (12 atoms): 160 s on 16 vCPUs (Intel Xeon).", "r²SCAN with spin–orbit coupling Fermi sheets at 295 K, with their orbits in a magnetic field, in our DFT code (12 atoms): 319 s on 16 vCPUs (AMD EPYC).", "r²SCAN with spin–orbit coupling Fermi sheets at 0 K, with their orbits in a magnetic field, in our DFT code (12 atoms): 150 s on 16 vCPUs (AMD EPYC).", "r²SCAN Fermi sheets at 295 K, for the sum over their triangles, in our DFT code (12 atoms): 1,233 s on 16 vCPUs (Intel Xeon).", "PBEsol Fermi sheets at 295 K, for the sum over their triangles, in our DFT code (12 atoms): 56 s on 16 vCPUs (Intel Xeon).", "HSE06 Fermi sheets at 295 K, for the sum over their triangles, in our DFT code (12 atoms): 230 s on 16 vCPUs (AMD EPYC)."]}